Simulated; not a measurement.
{"formula": "Ge", "space_group": "P4_32_12", "property": "effective masses", "method": {"name": "r²SCAN without spin–orbit coupling or phonons, as the bare bands' conductivity masses, averaged over each edge's carriers at 300 K", "program": "The DFT code and BoltzTraP2 26.3.1", "known_error": "In our tests against HSE06 with spin–orbit coupling, r²SCAN's mean masses were 8% off for the electrons of 12 semiconductors and 13% off for the holes of nine, which were mostly too light."}, "notes": ["A carrier's mass is the harmonic mean over directions.", "The distance to the next band is the least at one k-point, among the states within 0.1 eV of the edge.", "Coordinates of k are in the reciprocal axes of the conventional cell.", "The remaining notes are on the crystal's structure and ground state.", "The measured crystal that matches it was made under high pressure, and may be only metastable at normal pressure.", "A real form can lie above another if it is made at high pressure or temperature. DFT can also misrank two forms, as r²SCAN puts rutile above anatase, and hcp Co above bcc."], "caution": "The crystal's structure or ground state is in some doubt; see the notes after the results.", "values": {"electron_mass_mₑ": 0.12, "electron_masses_by_direction_mₑ": {"in the ab plane": 0.11, "along c": 0.15}, "electron_density_of_states_mass_mₑ": 0.28, "effective_density_of_conduction_states_at_300_K_per_cm3": 3.7e+18, "conduction_bottom_at": "near k = (0.34, 0.34, 0)", "distance_to_the_next_conduction_band_eV": 0.31, "hole_mass_mₑ": 0.3, "hole_masses_by_direction_mₑ": {"in the ab plane": 0.23, "along c": 0.75}, "hole_density_of_states_mass_mₑ": 1.8, "effective_density_of_valence_states_at_300_K_per_cm3": 6.1e+19, "valence_top_at": "near k = (0.34, 0.34, 0)", "distance_to_the_next_valence_band_eV": 0.01}, "measured": ["Measured on Ge (Fd-3m): electron mass 1.64 m_e (heavy electrons (larger of two masses)).", "Measured on Ge (Fd-3m): electron mass 0.082 m_e (light electrons (smaller of two masses)).", "Measured on Ge (Fd-3m): electron mass 0.12 mₑ (a conductivity mass).", "Measured on Ge (Fd-3m): hole mass 0.3 m_e (298 K).", "Measured on Ge (Fd-3m): hole mass 0.3 m_e (density-of-states).", "Measured on Ge (phase not stated): hole mass 0.37 m_e (4 K, averaged mass).", "Measured on Ge (phase not stated): hole mass 0.34 m_e (20 to 300 K, average hole mass from electrical measurements).", "Measured on Ge (Fd-3m): hole mass 0.28 m_e (298 K).", "Measured on Ge (Fd-3m): hole mass 0.34 m_e (298 K, density-of-states).", "Measured on Ge (Fd-3m): hole mass 0.37 m_e (mean value)."], "structure": {"cell": {"a": 5.948, "c": 7.09}, "sites": [["Ge", "4a", 0.0846, 0.0846, 0], ["Ge", "8b", 0.1272, 0.6692, 0.9944]], "relaxed_in": "r²SCAN", "starting_structure": "a measured one from the Crystallography Open Database"}, "ground_state": {"method": "r²SCAN", "program": "dft", "energy_above_hull_meV_per_atom": 177, "magnetic_order": "none"}, "notes_on_the_results": {"notes": ["The remaining notes are on the crystal's structure and ground state.", "Another structure of this formula, a measured one (COD 9011999) in space group Fd-3m, lies 176 meV per atom below the crystal.", "At its size, the gap in r²SCAN is typically 20 to 40% too narrow, by our tests, and can be under half the real one."]}, "run_times": {"this_property": ["r²SCAN single point with band energies, 2 runs (12 atoms, 96 k-points): 9 s (bands at 2 k-points) and 12 s (bands at 30 k-points) on 4 vCPUs (AMD EPYC).", "r²SCAN single point with band energies, 5 runs (12 atoms, 96 k-points): from 15 s (bands at 155 k-points) to 21 s (bands at 257 k-points) on 16 vCPUs (AMD EPYC), summing to 91 s.", "BoltzTraP2, band interpolation and Boltzmann transport (12 atoms, 6 bands, 653 irreducible k-points): 12 s on 4 vCPUs (AMD EPYC).", "Together these used 26 vCPU-minutes."]}}